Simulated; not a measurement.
{"formula": "Sr4Pd4Si", "space_group": "P4_2/n", "property": "orbital make-up of the electronic states", "method": {"name": "r²SCAN, with Löwdin's projections of the states", "program": "our DFT code", "known_error": "In our tests on 61 crystals, our DFT code and VASP agreed within 0.05 eV on a centre and 1 point on a share nine times in ten, but another choice of orbitals often changes a share by 10 to 60% of itself, and typically moves a centre by 0.1 eV, or by 0.3 for an early metal's d and 0.7 for a metal's p."}, "notes": ["Our DFT code projects the states on free atoms' orbitals, made orthogonal by Löwdin's method, and our own script averages over energy, so counts and shares are approximate.", "A shell's centre is the mean energy of the middle 80% of its filled states, over all its element's atoms, and its marks are the means around their 10% and 90% points. Its count includes its share of the bonds, so a formally empty shell has one too.", "Energies are from the Fermi level, and states are counted down to −12 eV, or −17 for Si 3p. A shell may have gaps between its marks, so its centre is a mean and needn't be a level. Weight in a distant band can pull a mark far out, and the centre too.", "Densities of states are of both spins, and are converged to about 5%, except beside narrow peaks and in dips. Those at the Fermi level are averaged over about 0.1 eV, so beside a steep edge they take in its tail.", "The rest of the states lies in shells that aren't named, such as most elements' outer s, or in no orbital, as between the atoms. Most metals' empty p shells aren't projected on, so their neighbours' counts and shares take in part of that weight.", "The empty d shell of Sr is projected on for the shares, and not for the counts.", "The d shell of Sr is wide enough to take in part of the neighbours' states, so its weight at the Fermi level can be too high."], "values": {"filled_shells": {"Pd 4d": {"electrons_per_atom": 9.6, "centre_eV": -2.99, "lower_mark_eV": -4.1, "upper_mark_eV": -2.2}, "Si 3p": {"electrons_per_atom": 3.1, "centre_eV": -3.23, "lower_mark_eV": -4.8, "upper_mark_eV": -0.4}}, "states_at_the_fermi_level_per_eV_per_atom": 0.45, "mean_states_per_eV_per_atom_in_ranges_from_the_fermi_level": {"−1.5 to 0 eV": 0.43, "−0.3 to 0 eV": 0.53, "0 to 0.3 eV": 0.44, "0 to 1.5 eV": 0.54}, "shares_at_the_fermi_level_percent": {"Sr 4d": 42, "Si 3p": 15, "Pd 4d": 14, "the rest": 29}, "states_at_the_fermi_level_per_eV_per_atom_of_its_element": {"Sr 4d": 0.42, "Pd 4d": 0.15, "Si 3p": 0.62}}, "structure": {"origin_choice": 2, "cell": {"a": 8.87, "c": 6.111}, "sites": [["Sr", "8g", 0.0314, 0.6872, 0.1093], ["Pd", "8g", 0.0369, 0.366, 0.3972], ["Si", "2a", 0.25, 0.25, 0.25]], "relaxed_in": "r²SCAN", "starting_structure": "a calculated one from the Alexandria database"}, "ground_state": {"method": "r²SCAN", "program": "our DFT code", "energy_above_hull_meV_per_atom": 73, "magnetic_order": "none"}, "notes_on_the_results": {"notes": ["Within 1.5 eV of the Fermi level the density of states, per eV and atom and averaged over about 0.1 eV, is highest (0.89) at the upper end of that range. Within 1.5 eV of the Fermi level it is lowest (0.26) at −0.95 eV."]}, "run_times": {"this_property": ["Our DFT code, r²SCAN single point with density of states, 2 runs (18 atoms, 96 k-points, 704-point k-mesh for the density of states): 60 s to 2.3 min each on 16 vCPUs (Intel Xeon).", "Of these, the runs added for the analysis of the shells (methods run: r²SCAN) used 16 vCPU-minutes.", "Of these, the runs added for the analysis of the Fermi level (methods run: r²SCAN) used 37 vCPU-minutes.", "A calculation may also rest on runs that weren't added for it."]}}